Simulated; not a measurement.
{"film": "amorphous Si₄O₅N₂", "gas": "H₂", "method": "Plane-wave PAW DFT in VASP 6.6.1, at Γ, in fixed periodic cells with one neutral molecule or atom of the gas. The learned potential PET-MAD-S 1.6, with D3, proposed the sites and paths, and chose the optimiser's steps. Any structure here was then relaxed on r²SCAN+rVV10's own forces, with a cutoff of 400 eV and VASP's standard PAW datasets for most non-metals. Those settings also gave the vibrations, and leave multiple bonds such as N₂'s about 1% too long. Energies are single points at those structures, with more accurate datasets and a cutoff of 600 eV, in r²SCAN+rVV10, rev-vdW-DF2, PBE0-D3(BJ) and r²SCAN. The last lacks long-range dispersion, and any of them may prefer another site or path than the first's. Spin is assumed to be absent. Energies have no zero-point or thermal term, unless they say so.", "cells": "The film is modelled by 6 periodic cells, with no surface, which were chosen from 32 for a low energy, a wide gap and few dangling bonds. First learned NEP potentials quenched them from the melt at a median of about 4 K/ps and a chosen density, with springs against gas molecules, and the learned PET-MAD-S 1.6 annealed those. r²SCAN, in an earlier build of our DFT code, then aged each by keeping whichever of over 100 local disturbances lowered it, and r²SCAN+rVV10 relaxed it to zero stress. This case tried 5 of them, with their atoms relaxed again in VASP.", "check_against_measurements": "This case has no verdict of its own. r²SCAN+rVV10's medians, with zero-point energy, were compared with measurements by marks that were set beforehand. Plain, melt-quenched amorphous SiO₂ passes, against silica glass. For He, Ne, H₂, O₂, Ar and N₂ the barriers to diffusion are off by 0.11 eV (14%) on average, and the permeabilities, at 200 to 1,000 °C, by a factor of 5. With Kr too, the permeabilities' activation energies are off by 0.16 eV (19%). Ar's barriers are too high, and O₂'s and N₂'s too low. SiO₂ of ordinary density that was built by bond switching is too open: its permeabilities are about 30 times too high, and their activation energies just miss their mark of 25%. A looser set of four barriers to diffusion, whose real films may differ from these cells, is off by 44%, and misses its mark of 35%. He's in amorphous ZrSiO₄ is within 1%, and water's is too low by under 10% in SiO₂ and by about a quarter in porous SiCOH, but H₂'s in hydrogenated carbon is six times too high. Against membranes that probably have pores or defects, with no mark, the activation energies of He and H₂ in SiC:H are six to eight times too high, and in the most methylated SiCOH, He's is about 20% too high and CO₂'s a third of the measured one. So a deposited film may pass a gas far more easily than these cells do.", "known_errors": "These are of the barrier to permeation in r²SCAN+rVV10, with percentages of the values' mean size. A case's cells scatter by 0.42 eV (37%) on average, as a standard deviation, so a median of five is itself rough. In cells of 22 films, nearly all of light elements, eight k-points or single points in a second code (our DFT code) each moved it by under 0.01 eV (under 1%) on average. Relaxing at the final settings moved it by 0.02 eV (1%), mostly through one cell that fell by a fifth. In the learned potential, eight copies of the cell with one molecule lowered it by 0.04 eV (3%) on average, and by up to 0.12 eV, in the 20 that converged. A harder search from another seed gave the same value, to 0.03 eV, in 24 of 28 cells, a lower one in two, a higher one in one, and no path in one. ", "film_alone": {"atoms_in_a_cell": {"N": 20, "O": 50, "Si": 40}, "density_g_per_cm3": 2.5, "median_gap_at_Γ_eV": {"r²SCAN+rVV10": 4.25, "rev-vdW-DF2": 3.69, "PBE0-D3(BJ)": 6.07, "r²SCAN": 4.33}}, "definitions": "A cell's path is the lowest that was found on which the gas can go on without end, in any one direction, through the periodic film. A window is a narrow place between two voids, and a top is a maximum of the energy along a path. The barrier to permeation is the highest top's energy minus the free gas's, and is negative where the whole path lies below that. The barrier to diffusion is that top's energy minus the cell's lowest site's, for a gas that has come to equilibrium among the sites. The gas has to stay whole, with no new covalent bond, though it may bind to a metal's ion, and H₂O, NH₃, HF and H₂ to any cation. Nothing here includes pinholes, cracks, grain boundaries, pores wider than a cell or transport after a reaction, any of which can carry far more in a real film. The potential searched the windows, dropping any hop in which the gas reacts, and it alone shows that a path joins up. DFT converged those of its tops that could be the highest, and their rivals, and then relaxed to both sides of the highest. A ring is a loop of the film's bonds at that top. The gas is followed in straight lines from the top to the minima on both sides, and may cross the smallest ring well before or after the top, which counts only if that ring is still whole. A larger ring is also named if one was found around the gas at the top. A top's lowest vibration is taken for the one along the path, and is left out. The gas's vibrations are harmonic, with the film held. One whose force constant is negative or under 0.05 eV/Å² is listed as soft, and is raised to that wherever it's used. The film's strain energy is that of its atoms as they stand, with the gas taken away, minus the relaxed film's. Two of the film's atoms count as bonded up to 0.33 Å beyond their covalent radii's sum, but not a metal to a metal, Si or Ge, nor two cations that only share an edge. A bond is listed as broken or made only if their distance also changes by more than 0.5 Å.", "cells_with_a_value": 5, "median_barrier_to_permeation_eV": {"r²SCAN+rVV10": 0.58, "rev-vdW-DF2": 0.61, "PBE0-D3(BJ)": 0.55, "r²SCAN": 0.68}, "methods_with_dispersion_agree_on_that": {"on_the_sign": true, "spread_eV": 0.06, "as_a_percent_of_r²SCAN+rVV10's": 10}, "median_barrier_to_diffusion_eV": {"r²SCAN+rVV10": 0.72, "rev-vdW-DF2": 0.76, "PBE0-D3(BJ)": 0.71, "r²SCAN": 0.73}, "r²SCAN+rVV10's_medians_with_the_gas's_zero-point_energy_eV": {"permeation": 0.73, "diffusion": 0.8}, "rough_permeability": {"about": "By transition-state theory at each cell's highest top alone: (kT/h) × (q_top/q_gas) × exp(−E/kT) × L²/(3V) ÷ RT. E is the barrier to permeation with no zero-point energy, L the path's repeat and V the cell's volume. q_top is the partition function of the gas's vibrations there, less the lowest, and q_gas the free ideal gas's in a unit volume, both from the bottoms of their wells. Every method takes r²SCAN+rVV10's vibrations. For a dilute gas, the flux through a film is this times the difference in pressure, divided by the thickness. It leaves out other paths and tops, tunnelling, the film's own motion and any change in the film on heating. It's therefore uncertain by a power of ten at best, and by many where the barrier is high, the film is cold or the cells differ.", "median_log10_of_mol_per_m_s_Pa": {"25 °C": {"r²SCAN+rVV10": -24.5, "rev-vdW-DF2": -25.1, "PBE0-D3(BJ)": -24.0, "r²SCAN": -26.2}, "200 °C": {"r²SCAN+rVV10": -20.2, "rev-vdW-DF2": -20.6, "PBE0-D3(BJ)": -19.9, "r²SCAN": -21.3}, "400 °C": {"r²SCAN+rVV10": -18.0, "rev-vdW-DF2": -18.3, "PBE0-D3(BJ)": -17.8, "r²SCAN": -18.8}, "900 °C": {"r²SCAN+rVV10": -15.7, "rev-vdW-DF2": -15.8, "PBE0-D3(BJ)": -15.6, "r²SCAN": -16.1}}, "r²SCAN+rVV10's_in_each_cell": {"25 °C": [-24.5, -26.3, -22.1, -28.9, -18.8], "200 °C": [-20.2, -21.5, -18.7, -22.9, -16.7], "400 °C": [-18.0, -19.1, -17.0, -19.9, -15.6], "900 °C": [-15.7, -16.5, -15.1, -16.7, -14.4]}}, "by_cell": {"cell 1": {"search": "The potential tried 71 windows and relaxed 20 hops among 25 sites, in 13,696 force calls. The path repeats after 19.6 Å. DFT was run at 1 of its 9 tops, and at 1 of rival paths.", "highest_top": {"energy_above_the_free_gas_eV": {"r²SCAN+rVV10": 0.58, "rev-vdW-DF2": 0.61, "PBE0-D3(BJ)": 0.55, "r²SCAN": 0.68}, "r²SCAN+rVV10": {"it_is": "a converged saddle", "zero-point_energy_above_the_free_gas's_eV": 0.15, "gas's_wavenumbers_per_cm": [320, 550, 620, 830, 4480], "gas's_bonds_Å": [0.737], "nearest_contacts_Å": "H···O 2.17, H···O 2.28, H···O 2.34, H···O 2.36, H···O 2.44, H···Si 2.55", "gas's_Bader_charge": 0.0, "from_its_centre_to_the_untouched_film's_nearest_atom_Å": 2.11, "film's_largest_move_Å": "O 0.24", "film's_strain_energy_eV": 0.15, "film's_bonds_changed": "none", "gas's_atoms_from_its_centre_Å": "H -0.20 0.26 0.17; H 0.20 -0.26 -0.17", "film's_atoms_within_4_Å_of_that_centre": "O 1.21 0.50 -1.93; O -0.73 -0.81 2.12; O 1.89 -0.66 1.42; O -1.02 1.92 -1.26; O -2.44 -0.67 -0.02; Si -0.27 0.97 -2.36; Si 0.76 -1.48 2.21; Si -2.11 -1.33 1.42; N -1.38 -0.34 -2.62; Si -2.77 -0.42 -1.60; Si 2.81 0.50 -1.70; O 0.71 -2.95 1.53; O 3.28 -0.73 -0.72; Si 3.43 -0.70 0.90; N -1.91 -3.02 1.17; Si -2.60 2.36 -1.38; O 1.51 1.13 3.46; N 3.33 1.96 -0.94"}}, "barrier_to_diffusion_eV": {"r²SCAN+rVV10": 0.72, "rev-vdW-DF2": 0.76, "PBE0-D3(BJ)": 0.71, "r²SCAN": 0.73}, "the_step_across_that_top_in_r²SCAN+rVV10": {"gas's_move_Å": 4.7, "film's_largest_move_Å": 0.0, "smallest_ring_found_that_the_gas_passes_through": "Si₆NO₅", "top_above_the_minima_on_its_two_sides,_at_the_relaxations'_settings_eV": [0.62, 0.62]}}, "cell 2": {"search": "The potential tried 73 windows and relaxed 32 hops among 28 sites, in 20,235 force calls. The path repeats after 10.8 Å. DFT was run at 3 of its 5 tops, and at 0 of rival paths.", "highest_top": {"energy_above_the_free_gas_eV": {"r²SCAN+rVV10": 0.65, "rev-vdW-DF2": 0.68, "PBE0-D3(BJ)": 0.6, "r²SCAN": 0.76}, "r²SCAN+rVV10": {"it_is": "the highest of a few structures that were relaxed across the path, as no saddle converged near the proposed one", "zero-point_energy_above_the_free_gas's_eV": 0.15, "gas's_wavenumbers_per_cm": [310, 550, 640, 870, 4490], "gas's_bonds_Å": [0.736], "nearest_contacts_Å": "H···O 2.17, H···O 2.21, H···O 2.24, H···N 2.39, H···Si 2.44, H···O 2.52", "gas's_Bader_charge": -0.01, "from_its_centre_to_the_untouched_film's_nearest_atom_Å": 2.16, "film's_largest_move_Å": "N 0.17", "film's_strain_energy_eV": 0.14, "film's_bonds_changed": "none", "gas's_atoms_from_its_centre_Å": "H -0.25 -0.26 0.08; H 0.25 0.26 -0.08", "film's_atoms_within_4_Å_of_that_centre": "O -0.60 1.93 1.08; O 2.41 0.14 0.08; N 0.26 -1.77 -1.70; Si -1.97 1.45 0.36; O -2.39 -0.10 0.72; O 1.41 -1.85 1.11; O -1.77 1.48 -1.25; Si 0.96 -2.55 -0.32; Si 2.41 -0.65 1.55; Si -1.92 0.48 -2.51; N -0.42 0.47 -3.34; N -2.47 -1.16 -2.14; Si 0.49 -1.01 -3.29; O -0.49 -0.52 3.48; Si -1.27 -2.36 -2.37; N 2.10 0.29 2.97; O -0.08 -3.72 0.08; Si -0.23 3.00 2.25; Si 3.55 1.25 -0.26; Si -3.32 -1.33 1.30; Si 0.64 0.62 3.84"}}, "barrier_to_diffusion_eV": {"r²SCAN+rVV10": 0.78, "rev-vdW-DF2": 0.79, "PBE0-D3(BJ)": 0.74, "r²SCAN": 0.78}, "the_step_across_that_top_in_r²SCAN+rVV10": {"gas's_move_Å": 3.4, "film's_largest_move_Å": 0.3, "smallest_ring_found_that_the_gas_passes_through": "Si₇N₃O₄", "top_above_the_minima_on_its_two_sides,_at_the_relaxations'_settings_eV": [0.66, 0.03]}}, "cell 3": {"search": "The potential tried 71 windows and relaxed 15 hops among 29 sites, in 13,219 force calls. The path repeats after 15.9 Å. DFT was run at 2 of its 6 tops, and at 2 of rival paths.", "highest_top": {"energy_above_the_free_gas_eV": {"r²SCAN+rVV10": 0.45, "rev-vdW-DF2": 0.54, "PBE0-D3(BJ)": 0.39, "r²SCAN": 0.55}, "r²SCAN+rVV10": {"it_is": "a converged saddle", "zero-point_energy_above_the_free_gas's_eV": 0.13, "gas's_wavenumbers_per_cm": [320, 450, 540, 760, 4420], "gas's_bonds_Å": [0.74], "nearest_contacts_Å": "H···O 2.31, H···N 2.41, H···O 2.41, H···N 2.46, H···N 2.66, H···N 2.71", "gas's_Bader_charge": -0.01, "from_its_centre_to_the_untouched_film's_nearest_atom_Å": 2.02, "film's_largest_move_Å": "O 0.34", "film's_strain_energy_eV": 0.19, "film's_bonds_changed": "none", "gas's_atoms_from_its_centre_Å": "H 0.28 -0.08 0.22; H -0.28 0.08 -0.22", "film's_atoms_within_4_Å_of_that_centre": "O 1.74 0.59 -1.44; O -1.38 -0.39 1.94; N -2.43 -0.95 -0.59; Si 1.41 -0.80 -2.14; N 2.33 -0.33 1.56; N -0.20 -1.32 -2.49; N 0.24 1.67 2.29; Si -2.38 -1.28 1.09; Si -1.63 -1.96 -1.78; Si -1.29 1.05 2.65; O 1.90 2.51 0.29; Si 1.45 0.60 2.81; O 2.25 -1.91 -1.31; O -2.71 1.82 -0.52; Si 0.72 2.96 1.32; Si 2.55 1.89 -1.04; Si -3.32 0.43 -1.12; N -0.67 3.53 0.46; O -1.88 -2.78 1.40; Si -2.29 2.89 0.63; O -2.37 2.08 2.02; O -1.55 -3.41 -1.07; Si 2.71 -1.89 2.14"}}, "barrier_to_diffusion_eV": {"r²SCAN+rVV10": 0.59, "rev-vdW-DF2": 0.71, "PBE0-D3(BJ)": 0.56, "r²SCAN": 0.6}, "the_step_across_that_top_in_r²SCAN+rVV10": {"gas's_move_Å": 3.9, "film's_largest_move_Å": 0.3, "smallest_ring_found_that_the_gas_passes_through": "Si₆N₃O₃", "top_above_the_minima_on_its_two_sides,_at_the_relaxations'_settings_eV": [0.14, 0.51]}}, "cell 4": {"search": "The potential tried 73 windows and relaxed 44 hops among 25 sites, in 31,464 force calls. The path repeats after 11.4 Å. DFT was run at 1 of its 8 tops, and at 2 of rival paths.", "highest_top": {"energy_above_the_free_gas_eV": {"r²SCAN+rVV10": 0.85, "rev-vdW-DF2": 0.96, "PBE0-D3(BJ)": 0.76, "r²SCAN": 0.95}, "r²SCAN+rVV10": {"it_is": "a converged saddle", "zero-point_energy_above_the_free_gas's_eV": 0.13, "gas's_wavenumbers_per_cm": [160, 320, 480, 960, 4490], "gas's_bonds_Å": [0.736], "nearest_contacts_Å": "H···O 2.20, H···N 2.27, H···O 2.48, H···O 2.55, H···Si 2.60, H···O 2.69", "gas's_Bader_charge": 0.0, "from_its_centre_to_the_untouched_film's_nearest_atom_Å": 1.79, "film's_largest_move_Å": "O 0.48", "film's_strain_energy_eV": 0.34, "film's_bonds_changed": "none", "gas's_atoms_from_its_centre_Å": "H -0.21 0.27 0.14; H 0.21 -0.27 -0.14", "film's_atoms_within_4_Å_of_that_centre": "N -1.54 -0.65 -1.54; O 1.34 1.09 1.48; Si 1.11 -0.29 2.30; O 1.53 -1.62 1.47; Si 2.46 1.24 0.34; O -0.42 -0.40 2.73; O -0.09 -2.76 -0.61; O 0.39 0.97 -2.63; O -2.66 -0.06 1.19; N 2.90 -0.28 -0.38; Si -1.54 -2.29 -1.10; O 1.95 2.19 -0.82; Si -0.89 0.06 -2.94; Si 0.98 2.35 -2.09; Si 2.75 -1.84 0.44; Si -2.03 -0.25 2.73; Si -3.03 0.18 -1.82; O -2.48 -2.57 0.18; N -0.18 3.44 -1.59; Si -3.26 -1.63 1.23; O 0.22 3.71 1.22; N 2.47 -3.00 -0.78"}}, "barrier_to_diffusion_eV": {"r²SCAN+rVV10": 0.96, "rev-vdW-DF2": 1.07, "PBE0-D3(BJ)": 0.9, "r²SCAN": 0.95}, "the_step_across_that_top_in_r²SCAN+rVV10": {"gas's_move_Å": 7.2, "film's_largest_move_Å": 0.1, "smallest_ring_found_that_the_gas_passes_through": "Si₆N₃O₃", "larger_ring_found_around_the_gas_at_the_top": "Si₇NO₆", "top_above_the_minima_on_its_two_sides,_at_the_relaxations'_settings_eV": [0.84, 0.97]}}, "cell 5": {"search": "The potential tried 71 windows and relaxed 20 hops among 22 sites, in 10,647 force calls. The path repeats after 11.4 Å. DFT was run at 3 of its 3 tops, and at 0 of rival paths.", "highest_top": {"energy_above_the_free_gas_eV": {"r²SCAN+rVV10": 0.24, "rev-vdW-DF2": 0.3, "PBE0-D3(BJ)": 0.2, "r²SCAN": 0.34}, "r²SCAN+rVV10": {"it_is": "a converged saddle", "zero-point_energy_above_the_free_gas's_eV": 0.12, "gas's_wavenumbers_per_cm": [280, 420, 560, 720, 4400], "gas's_bonds_Å": [0.743], "nearest_contacts_Å": "H···O 2.25, H···O 2.36, H···Si 2.51, H···O 2.58, H···N 2.63, H···O 2.74", "gas's_Bader_charge": 0.0, "from_its_centre_to_the_untouched_film's_nearest_atom_Å": 2.22, "film's_largest_move_Å": "O 0.17", "film's_strain_energy_eV": 0.07, "film's_bonds_changed": "none", "gas's_atoms_from_its_centre_Å": "H 0.33 0.12 -0.12; H -0.33 -0.12 0.12", "film's_atoms_within_4_Å_of_that_centre": "O 0.70 -0.86 -2.11; Si 0.01 1.33 2.14; O -0.60 -0.15 2.46; N -0.42 2.45 0.84; O -0.21 -2.61 -0.52; O 1.60 1.13 2.09; Si 1.11 -2.25 -1.41; O 1.31 2.14 -1.68; Si 0.28 3.01 -0.67; N 2.44 -2.22 -0.32; Si -0.19 -0.20 -3.33; N 1.53 -1.93 2.29; Si 0.08 -1.53 3.06; N -1.38 1.07 -3.23; O -2.92 -0.75 -2.10; O -1.00 3.27 -1.66; Si 2.03 -3.03 1.12; O -0.73 -2.87 2.61; Si -1.45 -3.65 -0.59"}}, "barrier_to_diffusion_eV": {"r²SCAN+rVV10": 0.36, "rev-vdW-DF2": 0.42, "PBE0-D3(BJ)": 0.34, "r²SCAN": 0.36}, "the_step_across_that_top_in_r²SCAN+rVV10": {"gas's_move_Å": 3.4, "film's_largest_move_Å": 0.2, "smallest_ring_found_that_the_gas_passes_through": "Si₇N₄O₃", "top_above_the_minima_on_its_two_sides,_at_the_relaxations'_settings_eV": [0.31, 0.02]}}}, "run_times": ["r²SCAN+rVV10 relaxation and vibrations of the free gas, in VASP (2 atoms): 198 s on 16 vCPUs (AMD EPYC).", "single points in r²SCAN+rVV10, then rev-vdW-DF2, then r²SCAN, then PBE0-D3(BJ), in VASP, 16 runs (2 to 112 atoms): 162 to 1,662 s each on 16 vCPUs (AMD EPYC, Intel Xeon).", "r²SCAN+rVV10 relaxation of the film alone, in VASP, 6 runs (110 atoms): 214 to 354 s each on 16 vCPUs (AMD EPYC, Intel Xeon).", "the search for sites and paths with the learned potential PET-MAD-S 1.6, 5 runs (112 atoms): 1,527 to 5,417 s each on 16 vCPUs (AMD EPYC, Intel Xeon).", "r²SCAN+rVV10 relaxation of the gas at a site, in VASP, 20 runs (112 atoms): 140 to 447 s each on 16 vCPUs (AMD EPYC, Intel Xeon).", "r²SCAN+rVV10 search for the saddle at a top, in VASP, 15 runs (112 atoms): 301 to 584 s each on 16 vCPUs (AMD EPYC, Intel Xeon).", "r²SCAN+rVV10 relaxations from both sides of the highest top, in VASP, 5 runs (112 atoms): 669 to 1,710 s each on 16 vCPUs (AMD EPYC, Intel Xeon).", "single points in r²SCAN+rVV10, in VASP, 10 runs (110 atoms): 178 to 287 s each on 16 vCPUs (AMD EPYC, Intel Xeon).", "r²SCAN+rVV10 vibrations of the gas in the held film, in VASP, 10 runs (112 atoms): 435 to 1,014 s each on 16 vCPUs (AMD EPYC, Intel Xeon)."]}